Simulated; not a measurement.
{"material": "amorphous SiO₂/largely crystalline HfO₂ with an oxide layer of 75% Sc and 25% Ti", "family": "dipole layers between amorphous silica and largely crystalline hafnia", "design": {"dopant": "Ti", "codopant": "Sc", "share": 75}, "added_cations_1e14_per_cm2": {"Sc": 5.44, "Ti": 1.81}, "method": "Learned potentials made this structure. NEP89 quenched the two films, and PET-MAD relaxed them, and then, with every mass set to 25 u, melted the middle of the stack at 5000 K, held it at 3200 K for 4.5 ps, cooled it to 1400 K in 9 ps and then to 100 K, and relaxed it. r²SCAN at 500 eV (PAW, Γ point, dipole correction) then relaxed it for up to 12 steps, towards 0.12 eV/Å. Atoms tagged 0 stayed where the potentials put them, and those tagged 2 moved as one body. The undoped stacks' and crystalline oxides' values were calculated beforehand in the DFT code, with the same PAW files. A threshold shift is the vacuum step of a blank, which is the same stack with a layer of HfO₂, less this stack's.", "check_against_measurements": "This method missed its check: for six elements, differences between mean shifts were 0.32 V off, where 0.25 was allowed and predicting no change gives 0.44. That supports a large change's direction, and not its size. The other quantities are unchecked. Measured with Sc alone, in other stacks: −0.05 V for a whole film of its oxide, with fixed charge taken out (Adachi et al., ECS Transactions 11(4), 157, 2007). Measured with Ti alone, in other stacks: about +0.25 V for 1 nm of its oxide (Maeng et al., Applied Physics Letters 96, 082905, 2010).", "limits": "There is no silicon channel, gate metal or fixed charge, and the layer was put at the interface by hand. The potentials have no explicit long-range electrostatics. PET-MAD's energies favour large dipoles more than r²SCAN's do, so it probably exaggerates differences between layers. The slab's free faces can set its gap. The melt's height is fixed by an assumed volume for each oxide, which the added thickness mostly repeats.", "note": "This is one small glass. Its step scatters from glass to glass by 0.6 to 1.2 V, depending on the layer, so only the mean of many is a prediction. A state's shares are as the DFT code divides it among the atoms, and another division would give other shares.", "zero_of_the_shifts": "The blank only adds HfO₂ to HfO₂, which should shift nothing, yet its vacuum step lies 0.26 ± 0.05 V from that of the stack with no layer, for an unknown cause. So the zero of these shifts is unsure by about that much, and those from the blank were mostly more negative than the measured ones. This layer's mean shift is negative from the blank and positive from the stack with no layer, so the calculation doesn't show which way it moves a threshold.", "threshold_shift_of_all_cells_V": {"mean": -0.134, "standard_error": 0.06, "cells": 128, "mean_from_the_stack_with_no_layer": 0.131}, "r2SCAN": {"vacuum_step_hafnia_less_silica_eV": -2.239, "slab_gap_eV": 3.132, "highest_filled_state_shares": {"O": 0.95, "Si": 0.04, "Hf": 0.0, "Ti": 0.0, "Sc": 0.0}, "lowest_empty_state_shares": {"O": 0.21, "Si": 0.0, "Hf": 0.04, "Ti": 0.73, "Sc": 0.02}, "threshold_shift_V": 0.594, "largest_force_left_eV_per_angstrom": 0.45, "dopants": {"Sc": {"effective_coordination_number": 4.99, "oxygen_bond_angstrom": 2.079, "share_of_its_oxygens_on_Si": 0.44, "share_of_its_oxygens_on_Hf": 0.74}, "Ti": {"effective_coordination_number": 4.35, "oxygen_bond_angstrom": 1.873, "share_of_its_oxygens_on_Si": 0.1, "share_of_its_oxygens_on_Hf": 0.9}}, "Si_O_Si_bridges": 41, "oxygens_on_one_Si": 14, "O_O_bonds": 0}, "structure_from_the_learned_potentials": {"cell_angstrom": [10.5, 10.5, 29.0], "elements": "O Si Si O O Si Si O O Si O O Si O O O O O Si O O O O O O O O O Si O O Si O O O Si Si O O O Si O O O Si O O Si O O Si Si Si O Si O O O O Si O O Si Si Si O Si Si O O O O O O Hf O Hf Hf O O O O Hf Hf O Hf O O O O O O Hf Hf O O Hf Hf O O Hf O O Hf Hf O O O O Hf Hf O O Hf O O Hf O O O O O Hf O O Hf O Hf O Hf O O O O Hf O O O Hf O O O O Hf O Ti Sc Ti O Sc O O Sc Sc O O O O O O O Sc O O Sc", "tags": "011101000001011010001111010101010000000011110111101000111001010111011001112211222121221112221211221122122221111211211122121212111222221211221121111111111111111111111", "positions_angstrom": [[0.079, 10.281, 7.813], [6.645, 3.478, 14.876], [9.648, 4.156, 10.489], [0.669, 3.719, 9.973], [1.404, 2.57, 7.609], [7.007, 3.116, 9.293], [5.028, 10.358, 7.178], [2.867, 2.865, 5.499], [10.083, 4.404, 7.833], [9.795, 4.608, 6.222], [2.537, 8.238, 8.582], [8.416, 0.409, 12.467], [1.362, 2.436, 5.988], [0.314, 6.188, 12.479], [7.17, 9.484, 10.315], [9.0, 10.304, 5.654], [6.281, 4.361, 10.018], [5.268, 10.115, 8.757], [1.043, 3.939, 8.409], [8.203, 4.44, 5.87], [9.864, 9.074, 9.534], [9.506, 5.746, 10.215], [0.202, 1.773, 12.553], [2.611, 9.3, 13.76], [4.459, 1.349, 6.874], [0.696, 10.266, 15.385], [0.972, 0.906, 5.598], [6.326, 6.978, 10.779], [0.024, 10.211, 6.176], [2.622, 1.589, 11.496], [4.045, 9.175, 6.644], [6.023, 0.148, 10.1], [6.815, 3.069, 7.653], [0.403, 8.743, 5.654], [2.076, 5.134, 8.014], [9.358, 0.05, 8.866], [3.682, 5.298, 8.236], [0.218, 3.483, 5.461], [10.279, 6.094, 5.772], [7.656, 1.917, 5.535], [5.433, 5.572, 10.724], [0.516, 7.859, 14.498], [7.595, 7.11, 16.652], [5.265, 0.216, 11.541], [0.621, 7.326, 6.395], [4.092, 5.568, 9.775], [9.519, 4.012, 12.12], [7.261, 8.201, 11.368], [8.801, 7.775, 11.577], [2.228, 7.192, 6.184], [0.965, 9.322, 14.027], [4.264, 2.882, 6.345], [7.805, 0.562, 6.399], [8.265, 0.832, 7.944], [9.89, 0.526, 11.913], [6.502, 1.677, 9.852], [8.549, 3.281, 9.725], [6.435, 10.212, 6.395], [4.238, 3.925, 7.603], [0.161, 4.698, 13.062], [4.31, 6.599, 7.483], [0.947, 7.563, 10.562], [3.308, 7.849, 7.193], [1.723, 2.301, 12.616], [0.852, 8.291, 9.132], [9.729, 0.853, 10.268], [7.058, 3.302, 6.082], [10.101, 6.895, 11.21], [4.953, 5.295, 12.218], [5.545, 3.432, 5.466], [0.199, 7.421, 7.979], [0.287, 9.785, 12.604], [2.977, 5.91, 14.551], [10.392, 4.927, 14.682], [4.076, 3.679, 22.013], [0.194, 3.682, 23.488], [5.442, 8.849, 19.329], [2.954, 3.9, 17.935], [5.492, 5.434, 21.53], [2.962, 5.429, 21.725], [2.636, 0.178, 23.536], [6.708, 6.993, 19.309], [6.74, 1.928, 23.114], [0.212, 5.412, 19.198], [8.213, 5.429, 21.726], [6.741, 8.928, 23.114], [2.574, 1.709, 13.921], [9.843, 0.155, 19.888], [9.624, 8.955, 17.781], [7.885, 7.177, 23.537], [5.445, 3.682, 23.486], [5.489, 1.932, 21.528], [1.382, 6.356, 15.397], [1.491, 8.926, 23.115], [8.545, 6.998, 14.294], [9.464, 3.625, 19.826], [1.491, 5.428, 23.116], [4.077, 7.179, 22.015], [4.191, 7.275, 19.907], [1.422, 7.014, 19.592], [1.49, 1.928, 23.114], [0.195, 0.182, 23.487], [1.399, 3.72, 19.221], [9.328, 3.679, 22.014], [9.327, 7.18, 22.014], [0.194, 7.183, 23.49], [0.24, 1.933, 21.53], [9.459, 1.855, 17.759], [6.611, 3.839, 19.239], [3.736, 2.011, 15.541], [0.242, 1.948, 19.364], [2.963, 8.928, 21.726], [4.137, 3.664, 19.868], [7.21, 8.215, 14.795], [7.886, 0.178, 23.536], [7.022, 1.474, 18.245], [8.172, 3.418, 18.136], [4.348, 2.39, 17.608], [2.635, 7.176, 23.538], [2.962, 1.931, 21.724], [9.42, 7.155, 19.772], [8.212, 8.93, 21.726], [2.921, 7.292, 18.164], [2.637, 3.678, 23.539], [5.319, 7.531, 14.849], [9.326, 0.18, 22.012], [1.497, 5.712, 17.439], [5.373, 2.049, 19.293], [4.651, 0.19, 19.805], [4.076, 0.18, 22.013], [5.444, 0.183, 23.486], [0.242, 5.433, 21.531], [8.213, 1.93, 21.724], [5.444, 7.182, 23.489], [0.256, 8.785, 19.474], [0.241, 8.932, 21.53], [1.475, 1.181, 18.043], [4.848, 0.263, 14.316], [6.741, 5.428, 23.115], [5.491, 8.932, 21.531], [4.085, 5.559, 17.903], [7.631, 10.033, 15.656], [7.887, 3.678, 23.538], [8.326, 0.1, 17.409], [2.407, 3.3, 16.166], [1.691, 10.238, 16.959], [3.563, 0.277, 12.669], [8.101, 7.541, 18.306], [7.55, 3.623, 16.255], [5.387, 5.438, 19.484], [1.561, 3.893, 12.867], [5.013, 3.538, 15.059], [4.856, 5.6, 14.094], [8.521, 5.54, 15.524], [6.78, 8.758, 12.852], [4.558, 8.514, 17.614], [2.353, 8.041, 16.33], [3.307, 0.159, 16.378], [7.043, 2.214, 14.044], [1.946, 9.211, 18.564], [6.917, 4.984, 14.337], [3.978, 8.955, 15.367], [7.269, 9.29, 18.548], [9.19, 5.27, 17.775], [6.673, 0.486, 13.232]]}, "structure_after_r2SCAN": {"cell_angstrom": [10.5, 10.5, 29.0], "elements": "O Si Si O O Si Si O O Si O O Si O O O O O Si O O O O O O O O O Si O O Si O O O Si Si O O O Si O O O Si O O Si O O Si Si Si O Si O O O O Si O O Si Si Si O Si Si O O O O O O Hf O Hf Hf O O O O Hf Hf O Hf O O O O O O Hf Hf O O Hf Hf O O Hf O O Hf Hf O O O O Hf Hf O O Hf O O Hf O O O O O Hf O O Hf O Hf O Hf O O O O Hf O O O Hf O O O O Hf O Ti Sc Ti O Sc O O Sc Sc O O O O O O O Sc O O Sc", "tags": "011101000001011010001111010101010000000011110111101000111001010111011001112211222121221112221211221122122221111211211122121212111222221211221121111111111111111111111", "positions_angstrom": [[0.079, 10.281, 7.813], [6.249, 3.363, 14.483], [9.603, 4.144, 10.349], [0.639, 3.66, 9.953], [1.404, 2.57, 7.609], [6.951, 3.058, 9.284], [5.028, 10.358, 7.178], [2.867, 2.865, 5.499], [10.083, 4.404, 7.833], [9.795, 4.608, 6.222], [2.537, 8.238, 8.582], [8.397, 0.33, 12.527], [1.362, 2.436, 5.988], [0.242, 5.987, 12.577], [7.203, 9.36, 10.272], [9.0, 10.304, 5.654], [6.17, 4.219, 10.09], [5.268, 10.115, 8.757], [1.043, 3.939, 8.409], [8.203, 4.44, 5.87], [9.964, 9.127, 9.608], [9.598, 5.745, 10.164], [0.087, 1.902, 12.411], [2.45, 9.205, 13.472], [4.459, 1.349, 6.874], [0.504, 10.351, 15.01], [0.972, 0.906, 5.598], [6.354, 6.828, 10.736], [0.024, 10.211, 6.176], [2.53, 1.483, 11.164], [4.045, 9.175, 6.644], [6.078, 0.065, 10.083], [6.815, 3.069, 7.653], [0.403, 8.743, 5.654], [2.076, 5.134, 8.014], [9.358, 0.05, 8.866], [3.682, 5.298, 8.236], [0.218, 3.483, 5.461], [10.279, 6.094, 5.772], [7.656, 1.917, 5.535], [5.369, 5.486, 10.737], [0.081, 8.12, 13.797], [6.891, 6.596, 16.449], [5.295, 0.043, 11.499], [0.621, 7.326, 6.395], [4.061, 5.568, 9.768], [9.352, 3.959, 11.947], [7.279, 8.057, 11.299], [8.816, 7.651, 11.588], [2.228, 7.192, 6.184], [0.832, 9.49, 13.628], [4.264, 2.882, 6.345], [7.805, 0.562, 6.399], [8.265, 0.832, 7.944], [9.762, 0.639, 11.793], [6.548, 1.595, 9.859], [8.498, 3.325, 9.577], [6.435, 10.212, 6.395], [4.238, 3.925, 7.603], [0.058, 4.372, 12.94], [4.31, 6.599, 7.483], [0.981, 7.491, 10.609], [3.308, 7.849, 7.193], [1.682, 2.218, 12.306], [0.867, 8.247, 9.167], [9.536, 0.961, 10.197], [7.058, 3.302, 6.082], [10.149, 6.812, 11.258], [4.757, 5.286, 12.198], [5.545, 3.432, 5.466], [0.199, 7.421, 7.979], [0.416, 10.022, 12.153], [2.578, 6.32, 14.559], [10.155, 4.505, 14.502], [3.257, 3.228, 21.651], [-0.625, 3.23, 23.126], [4.614, 8.384, 18.968], [2.252, 3.283, 17.578], [4.672, 4.983, 21.168], [2.143, 4.978, 21.363], [1.817, -0.274, 23.174], [5.867, 6.579, 19.044], [5.92, 1.477, 22.752], [-0.517, 5.051, 18.844], [7.394, 4.978, 21.363], [5.921, 8.476, 22.752], [2.464, 1.504, 13.561], [9.046, -0.259, 19.444], [8.852, 8.445, 17.483], [7.066, 6.726, 23.175], [4.626, 3.231, 23.123], [4.67, 1.48, 21.166], [0.583, 6.548, 14.823], [0.672, 8.475, 22.753], [8.799, 6.763, 14.817], [8.719, 3.148, 19.511], [0.671, 4.976, 22.754], [3.258, 6.728, 21.652], [3.346, 6.834, 19.538], [0.681, 6.628, 19.304], [0.671, 1.477, 22.751], [-0.624, -0.27, 23.125], [0.627, 3.394, 18.811], [8.509, 3.228, 21.651], [8.508, 6.729, 21.652], [-0.625, 6.732, 23.128], [-0.579, 1.481, 21.168], [8.868, 1.434, 17.415], [5.858, 3.459, 18.883], [3.559, 1.668, 15.23], [-0.4, 1.558, 19.016], [2.144, 8.477, 21.363], [3.369, 3.166, 19.532], [7.078, 7.791, 14.683], [7.067, -0.274, 23.174], [6.422, 1.051, 18.078], [7.45, 2.954, 17.855], [3.884, 2.033, 17.271], [1.816, 6.724, 23.176], [2.143, 1.479, 21.362], [8.643, 6.715, 19.458], [7.393, 8.478, 21.363], [2.052, 6.882, 17.751], [1.817, 3.227, 23.177], [5.102, 7.358, 14.601], [8.507, -0.272, 21.65], [0.524, 5.67, 16.971], [4.706, 1.607, 19.014], [3.897, -0.249, 19.434], [3.256, -0.272, 21.65], [4.625, -0.268, 23.124], [-0.578, 4.982, 21.169], [7.394, 1.479, 21.362], [4.625, 6.731, 23.127], [-0.46, 8.366, 19.119], [-0.578, 8.481, 21.167], [1.094, 0.993, 17.856], [4.644, 0.159, 14.152], [5.922, 4.976, 22.753], [4.672, 8.481, 21.168], [3.162, 5.074, 17.593], [7.218, 9.665, 15.433], [7.067, 3.226, 23.176], [7.749, -0.317, 17.309], [2.01, 2.832, 15.739], [1.327, 10.029, 16.64], [3.48, 0.14, 12.38], [7.292, 7.135, 18.065], [7.054, 3.174, 15.914], [4.545, 5.007, 19.111], [1.562, 3.81, 12.657], [4.629, 3.436, 14.751], [4.356, 5.523, 14.04], [8.31, 4.991, 15.443], [6.79, 8.516, 12.805], [3.809, 7.959, 17.223], [1.486, 8.058, 16.051], [2.986, -0.186, 16.123], [6.603, 2.165, 13.536], [1.223, 8.908, 18.31], [6.7, 4.893, 14.157], [3.485, 8.454, 15.121], [6.463, 8.874, 18.24], [8.469, 4.758, 17.522], [6.586, 0.253, 13.282]]}, "run_times": ["melt and quench of 2 cells with the learned potential PET-MAD, 64 runs (165 atoms): 2,443 to 5,454 s each on 4 vCPUs (AMD EPYC, Intel Xeon).", "r²SCAN relaxation, 128 runs (165 atoms): 82 to 1,142 s each on 16 vCPUs (AMD EPYC, Intel Xeon).", "HSE06 single point, 4 runs (165 atoms): 401 to 666 s each on 16 vCPUs (AMD EPYC)."]}